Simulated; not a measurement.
{"formula": "YCuSi", "space_group": "I4_1md", "property": "relaxed structure and formation energy", "method": {"name": "r²SCAN", "program": "dft", "known_error": "On alloys and other crystals with few anions or none in our tests, it missed measured formation enthalpies by 0.05 eV per atom and volumes by 1.5% on average. Its competing phases and elements may have used any of our builds. Put on one zero, their energies agreed within 0.13 meV per atom in nine of ten, but about one magnetic run in fifty ended in another state."}, "notes": ["A learned potential took the relaxation's first steps, and DFT finished it. No distortion of lower symmetry was looked for, except any that an order of spins or orbitals brings, so the crystal may be unstable against one.", "The hull is built from a list of measured and predicted phases of these elements, in the same method. Most of those were relaxed by a learned potential and then loosely by DFT, which in a few left the potential's cell as it was.", "In our tests the cohesive energies of 22 transition metals missed by 0.4 eV per atom on average, and a compound carries its elements' errors in proportion.", "The states at the Fermi level are averaged over about 0.1 eV.", "The formation energy is relative to hcp Y (ferromagnetic in r²SCAN, unlike the real metal; the moments lower that metal by about 40 meV per Y atom), fcc Cu and diamond Si."], "caution": "Some of these results are doubtful; see the notes after them.", "structure": {"cell": {"a": 4.026, "c": 13.886}, "sites": [["Y", "4a", 0, 0, 0], ["Cu", "4a", 0, 0, 0.4153], ["Si", "4a", 0, 0, 0.5835]], "relaxed_in": "r²SCAN", "before_relaxation": {"source": "a calculated one from the Alexandria database", "space_group": "I4_1md", "cell": {"a": 4.031, "c": 14.013}, "sites": [["Y", "4a", 0, 0, 0], ["Cu", "4a", 0, 0, 0.4156], ["Si", "4a", 0, 0, 0.5833]]}}, "values": {"formation_energy_eV_per_atom": -0.704, "energy_above_hull_meV_per_atom": 32, "cohesive_energy_eV_per_atom": 4.93, "band_gap_eV": 0.0, "states_at_fermi_level_per_eV_per_atom": 0.58, "unenhanced_sommerfeld_coefficient_mJ_per_K2_per_mol_of_atoms": 1.38, "density_g_per_cm3": 5.33, "volume_Å3_per_atom": 18.75, "magnetic_order": "none", "dimensions_of_bonding": 3, "is_polar": true, "nearest_neighbours_Å": {"Cu–Si": 2.31, "Y–Cu": 3.05}, "neighbours": {"Y": "6 Cu (2 at 3.05 and 4 at 3.08 Å) and 6 Si at 3.07 Å", "Cu": "3 Si (2 at 2.31 and 1 at 2.34 Å) and 6 Y (2 at 3.05 and 4 at 3.08 Å)", "Si": "3 Cu (2 at 2.31 and 1 at 2.34 Å) and 6 Y at 3.07 Å"}, "lowest_mixture_of_other_formulas": [{"formula": "Y3Cu2Si4", "space_group": "C2/m", "share_of_atoms": 0.5, "formation_energy_eV_per_atom": -0.794, "structure_is_from": "Alexandria"}, {"formula": "Y3Cu4Si2", "space_group": "C2/m", "share_of_atoms": 0.5, "formation_energy_eV_per_atom": -0.546, "structure_is_from": "Alexandria"}], "energy_above_that_mixture_meV_per_atom": -34}, "measured": ["Measured on YCuSi (P63/mmc): volume 18.49 Å³/atom (diffraction)."], "notes_on_the_results": {"notes": ["The crystal lies 32 meV per atom above another structure of this formula, a measured one (COD 1542223) in space group P6_3/mmc. That structure has a formation energy of −0.736 eV per atom and 18.6 Å³ per atom, and is listed with 6 atoms in its primitive cell. On its own mesh of k-points, that structure's gap is zero in r²SCAN.", "No lower state came from starting with parallel or opposed spins. The first, coarse run had moments, which died in the relaxation."]}, "run_times": {"relaxation_and_ground_state": ["The learned potential PET-MAD, first guess at the structure, which DFT may not use (6 atoms): 10 s on 4 vCPUs (AMD EPYC).", "r²SCAN single point, 7 runs (6 atoms): from 11 s (288 k-points, light settings) to 25 s (800 k-points) on 4 vCPUs (Intel Xeon), summing to 2.2 min.", "r²SCAN single point, 2 runs (spin-polarised, light settings): 10 s (12 atoms, 144 k-points) and 16 s (24 atoms, 72 k-points) on 16 vCPUs (AMD EPYC).", "r²SCAN relaxation, 2 runs (6 atoms, 400 k-points, spin-polarised, 4 steps): 8 to 15 s each on 16 vCPUs.", "r²SCAN single point with band energies (6 atoms, 400 k-points, bands at 184 k-points): 28 s on 4 vCPUs (Intel Xeon).", "Together these used 25 vCPU-minutes."]}}